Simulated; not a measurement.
{"formula": "Lu2BiGaS6", "space_group": "P2_1/m", "property": "Bader charges", "method": {"name": "r²SCAN+rVV10, with Bader's analysis of the density", "program": "our DFT code", "known_error": "In our tests on over 100 crystals, our DFT code's and VASP's mean charges of an element differed by 0.01 e in the median, and by about 0.3 e at most, in perchlorates, where our DFT code's match a calculation with all the electrons."}, "notes": ["Sites are numbered by element in the order of the structure's list, and are given only where an element's atoms differ by 0.05 e or more.", "A Bader charge is not an oxidation state: in a salt it's usually smaller, and in an alloy it also counts how the atoms share the space.", "Our own script averages the atoms' charges, and gives any maximum of the density on a bond between two like atoms of a non-metal or metalloid to those atoms.", "The values leave out spin–orbit coupling.", "The remaining notes are on the crystal's structure and ground state.", "Without spin–orbit coupling, the gap in r²SCAN+rVV10 of a compound of Pb, Bi or Po can be far wider than the real one, as it is in PbTe and Bi₂Te₃.", "With spin–orbit coupling a gap in r²SCAN+rVV10 is usually too narrow, so it needn't be nearer the real one than the gap without."], "structure": {"cell": {"a": 11.271, "b": 3.831, "c": 12.481, "beta": 116.41}, "sites": [["Lu", "2e", 0.0549, 0.25, 0.1454], ["Lu", "2e", 0.2585, 0.25, 0.7251], ["Bi", "2e", 0.4111, 0.25, 0.1154], ["Ga", "2e", 0.8266, 0.25, 0.5982], ["S", "2e", 0.0375, 0.25, 0.7622], ["S", "2e", 0.2683, 0.25, 0.3665], ["S", "2e", 0.4928, 0.25, 0.7222], ["S", "2e", 0.6419, 0.25, 0.1044], ["S", "2e", 0.8435, 0.25, 0.9346], ["S", "2e", 0.8465, 0.25, 0.4288]], "relaxed_in": "r²SCAN+rVV10", "starting_structure": "a calculated one from the Open Quantum Materials Database"}, "values": {"mean_charges_e": {"Lu": 1.99, "Bi": 1.37, "Ga": 1.32, "S": -1.11}, "charges_of_unlike_sites_e": {"S1": -1.22, "S2": -0.98, "S3": -0.91, "S4": -1.13, "S5": -1.3, "S6": -1.12}, "mean_basin_volumes_Å3": {"Lu": 13.6, "Bi": 22.6, "Ga": 13.0, "S": 29.3}}, "ground_state": {"method": "r²SCAN+rVV10", "program": "our DFT code", "energy_above_hull_meV_per_atom": 14, "magnetic_order": "none"}, "run_times": {"this_property": ["Our DFT code, r²SCAN+rVV10 single point with Bader charges (20 atoms, 84 k-points): 25 s on 16 vCPUs (Intel Xeon)."]}}